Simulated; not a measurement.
{"material": "amorphous SiO₂/largely crystalline HfO₂ with an oxide layer of 50% Y and 50% Zr", "family": "dipole layers between amorphous silica and largely crystalline hafnia", "design": {"dopant": "Y", "codopant": "Zr", "share": 50}, "added_cations_1e14_per_cm2": {"Y": 3.63, "Zr": 3.63}, "method": "Learned potentials made this structure. NEP89 quenched the two films, and PET-MAD relaxed them, and then, with every mass set to 25 u, melted the middle of the stack at 5000 K, held it at 3200 K for 4.5 ps, cooled it to 1400 K in 9 ps and then to 100 K, and relaxed it. r²SCAN at 500 eV (PAW, Γ point, dipole correction) then relaxed it for up to 12 steps, towards 0.12 eV/Å. Atoms tagged 0 stayed where the potentials put them, and those tagged 2 moved as one body. The undoped stacks' and crystalline oxides' values were calculated beforehand in the DFT code, with the same PAW files. A threshold shift is the vacuum step of a blank, which is the same stack with a layer of HfO₂, less this stack's.", "check_against_measurements": "This method missed its check: for six elements, differences between mean shifts were 0.32 V off, where 0.25 was allowed and predicting no change gives 0.44. That supports a large change's direction, and not its size. The other quantities are unchecked. Measured with Y alone, in other stacks: −0.14 V for 0.1 nm of its oxide, and −0.22 V for 0.7 nm (Zheng et al., IEEE Transactions on Electron Devices, 2022). No measured shift was compared for Zr.", "limits": "There is no silicon channel, gate metal or fixed charge, and the layer was put at the interface by hand. The potentials have no explicit long-range electrostatics. PET-MAD's energies favour large dipoles more than r²SCAN's do, so it probably exaggerates differences between layers. The slab's free faces can set its gap. The melt's height is fixed by an assumed volume for each oxide, which the added thickness mostly repeats.", "note": "This is one small glass. Its step scatters from glass to glass by 0.6 to 1.2 V, depending on the layer, so only the mean of many is a prediction. A state's shares are as the DFT code divides it among the atoms, and another division would give other shares.", "zero_of_the_shifts": "The blank only adds HfO₂ to HfO₂, which should shift nothing, yet its vacuum step lies 0.26 ± 0.05 V from that of the stack with no layer, for an unknown cause. So the zero of these shifts is unsure by about that much, and those from the blank were mostly more negative than the measured ones.", "threshold_shift_of_all_cells_V": {"mean": -0.286, "standard_error": 0.068, "cells": 128, "mean_from_the_stack_with_no_layer": -0.021}, "r2SCAN": {"vacuum_step_hafnia_less_silica_eV": -1.07, "slab_gap_eV": 4.177, "highest_filled_state_shares": {"O": 0.94, "Si": 0.0, "Hf": 0.01, "Zr": 0.01, "Y": 0.03}, "lowest_empty_state_shares": {"O": 0.41, "Si": 0.0, "Hf": 0.59, "Zr": 0.0, "Y": 0.01}, "threshold_shift_V": -0.523, "largest_force_left_eV_per_angstrom": 0.095, "dopants": {"Y": {"effective_coordination_number": 5.06, "oxygen_bond_angstrom": 2.272, "share_of_its_oxygens_on_Si": 0.31, "share_of_its_oxygens_on_Hf": 0.44}, "Zr": {"effective_coordination_number": 4.41, "oxygen_bond_angstrom": 2.016, "share_of_its_oxygens_on_Si": 0.44, "share_of_its_oxygens_on_Hf": 0.39}}, "Si_O_Si_bridges": 43, "oxygens_on_one_Si": 10, "O_O_bonds": 0}, "structure_from_the_learned_potentials": {"cell_angstrom": [10.5, 10.5, 29.0], "elements": "O O O Si O O Si O O Si Si Si O O Si Si O Si O Si O Si Si Si O O Si O Si O O O Si Si O O Si O O Si O O Si O O O O O O O O O O Si O Si Si O O Si O O O O O O O O Si O O O O O O O Hf Hf Hf Hf Hf Hf O Hf O Hf O O O O Hf O Hf O O O Hf O O Hf O O O O O O Hf Hf O O O O Hf Hf O O O O O O O O O O Hf O O O O O Hf Hf Hf Hf O Hf O Hf O O O O O Hf Zr O O Y O O Zr Zr O O O O Y O O O O Y Y O O Zr", "tags": "1001000010000011101111011111001000101000010000101111001100011000011101012112222121111112122211222211221111112121212121112122212122112222121212211111111111111111111111", "positions_angstrom": [[1.738, 9.798, 12.68], [1.394, 6.51, 7.363], [8.62, 4.161, 5.106], [0.555, 6.261, 10.845], [8.257, 10.079, 8.645], [5.277, 7.773, 5.577], [3.845, 8.242, 6.145], [9.301, 0.424, 6.544], [4.83, 8.09, 10.228], [4.896, 7.31, 8.856], [1.675, 0.043, 8.731], [8.517, 4.153, 8.234], [9.757, 8.275, 7.277], [2.667, 0.768, 7.694], [8.008, 10.282, 10.276], [7.066, 2.404, 10.987], [5.803, 1.923, 11.873], [6.628, 7.547, 6.431], [4.438, 5.818, 9.332], [2.797, 0.072, 11.748], [3.922, 2.466, 9.742], [8.974, 9.894, 13.144], [4.367, 3.67, 6.148], [5.464, 9.029, 11.364], [8.209, 1.32, 10.71], [9.81, 5.5, 11.571], [8.3, 5.094, 11.165], [1.151, 7.34, 11.896], [2.022, 5.938, 5.98], [6.277, 7.185, 7.998], [8.794, 9.536, 11.521], [3.202, 4.806, 6.014], [3.911, 0.792, 6.684], [8.727, 9.536, 7.195], [6.479, 2.716, 9.489], [3.847, 7.892, 7.749], [1.085, 8.393, 13.127], [3.892, 2.138, 5.726], [4.679, 3.568, 7.738], [0.535, 7.675, 8.083], [0.061, 2.708, 6.274], [7.797, 3.649, 11.721], [7.195, 4.681, 5.776], [7.486, 8.92, 6.363], [1.434, 8.998, 8.327], [0.747, 5.16, 5.264], [6.205, 8.284, 12.573], [3.81, 9.864, 5.903], [0.067, 7.072, 9.518], [6.448, 9.959, 10.492], [4.225, 9.857, 11.941], [4.053, 3.999, 12.058], [7.202, 4.192, 7.314], [10.064, 4.243, 5.925], [7.257, 6.179, 11.691], [6.669, 6.799, 13.095], [5.148, 2.332, 8.666], [7.341, 6.294, 5.715], [0.371, 0.977, 8.53], [4.402, 2.464, 12.512], [2.225, 0.074, 10.239], [2.702, 7.331, 5.391], [9.688, 4.899, 7.376], [8.979, 2.593, 8.35], [5.714, 4.137, 5.298], [1.666, 5.151, 10.441], [7.853, 6.735, 14.236], [8.274, 4.979, 9.562], [9.943, 1.676, 7.398], [5.427, 6.016, 13.689], [5.21, 1.019, 7.679], [3.053, 1.577, 12.282], [9.994, 0.908, 23.894], [2.975, 7.174, 20.023], [9.97, 9.695, 20.184], [1.244, 3.302, 21.878], [2.997, 4.719, 22.36], [1.244, 2.056, 23.466], [8.25, 7.301, 23.47], [10.068, 5.608, 18.434], [6.496, 4.72, 22.359], [8.262, 3.045, 19.736], [7.23, 6.641, 16.946], [8.212, 8.43, 19.83], [1.318, 4.728, 14.922], [2.991, 0.379, 18.366], [10.038, 4.458, 20.185], [8.256, 8.55, 21.887], [9.832, 6.367, 16.46], [1.246, 5.829, 22.079], [9.997, 9.965, 22.372], [1.248, 8.551, 21.886], [1.247, 3.012, 19.723], [6.684, 7.143, 19.849], [10.0, 8.597, 23.849], [2.996, 8.599, 23.842], [8.245, 2.054, 23.464], [2.994, 3.351, 23.835], [4.784, 9.716, 18.32], [6.366, 5.682, 18.47], [9.995, 3.35, 23.84], [4.745, 0.581, 22.076], [1.324, 6.827, 18.13], [10.03, 1.917, 19.97], [6.539, 9.716, 20.22], [4.745, 6.934, 18.334], [4.749, 8.353, 19.772], [3.11, 5.753, 18.521], [4.747, 5.833, 22.071], [1.09, 4.267, 18.011], [6.493, 3.35, 23.83], [2.89, 4.425, 20.175], [2.994, 9.967, 22.369], [6.525, 0.48, 18.422], [3.0, 6.156, 23.888], [6.552, 4.421, 20.213], [8.248, 0.577, 22.08], [3.232, 3.216, 16.223], [1.277, 9.621, 18.27], [1.163, 1.657, 18.04], [2.995, 0.911, 23.891], [4.737, 4.429, 18.377], [1.243, 0.579, 22.081], [4.743, 3.307, 21.876], [6.495, 9.968, 22.368], [6.52, 1.909, 19.939], [6.497, 6.157, 23.887], [9.8, 0.148, 16.384], [8.251, 3.301, 21.878], [8.248, 5.83, 22.076], [10.034, 0.415, 18.44], [4.749, 3.02, 19.779], [4.744, 2.056, 23.46], [4.748, 7.303, 23.466], [9.996, 6.155, 23.892], [9.997, 4.716, 22.364], [3.244, 0.547, 16.372], [1.247, 7.302, 23.471], [8.146, 9.414, 18.078], [6.498, 8.599, 23.84], [2.99, 9.66, 20.202], [4.746, 8.555, 21.884], [6.493, 0.91, 23.889], [1.272, 8.282, 19.737], [1.372, 6.416, 15.824], [8.313, 1.59, 18.212], [7.857, 9.683, 14.348], [1.132, 2.888, 16.081], [9.342, 0.928, 13.51], [2.977, 1.886, 19.839], [4.678, 1.857, 16.034], [3.461, 4.392, 10.203], [9.828, 7.188, 19.641], [8.28, 4.531, 18.194], [9.266, 3.007, 15.612], [4.671, 2.526, 14.089], [8.406, 8.164, 15.881], [10.063, 8.741, 13.608], [3.2, 5.991, 16.463], [6.034, 3.971, 15.941], [1.759, 7.753, 14.432], [7.933, 4.856, 15.667], [4.244, 4.758, 14.904], [4.829, 1.72, 18.141], [6.579, 0.854, 16.314], [8.478, 1.165, 15.392]]}, "structure_after_r2SCAN": {"cell_angstrom": [10.5, 10.5, 29.0], "elements": "O O O Si O O Si O O Si Si Si O O Si Si O Si O Si O Si Si Si O O Si O Si O O O Si Si O O Si O O Si O O Si O O O O O O O O O O Si O Si Si O O Si O O O O O O O O Si O O O O O O O Hf Hf Hf Hf Hf Hf O Hf O Hf O O O O Hf O Hf O O O Hf O O Hf O O O O O O Hf Hf O O O O Hf Hf O O O O O O O O O O Hf O O O O O Hf Hf Hf Hf O Hf O Hf O O O O O Hf Zr O O Y O O Zr Zr O O O O Y O O O O Y Y O O Zr", "tags": "1001000010000011101111011111001000101000010000101111001100011000011101012112222121111112122211222211221111112121212121112122212122112222121212211111111111111111111111", "positions_angstrom": [[1.714, 9.877, 12.653], [1.394, 6.51, 7.363], [8.62, 4.161, 5.106], [0.558, 6.279, 10.837], [8.257, 10.079, 8.645], [5.277, 7.773, 5.577], [3.845, 8.242, 6.145], [9.301, 0.424, 6.544], [4.866, 8.112, 10.214], [4.896, 7.31, 8.856], [1.675, 0.043, 8.731], [8.517, 4.153, 8.234], [9.757, 8.275, 7.277], [2.667, 0.768, 7.694], [8.006, 10.312, 10.256], [7.09, 2.429, 10.954], [5.829, 1.919, 11.823], [6.628, 7.547, 6.431], [4.421, 5.827, 9.311], [2.8, 0.109, 11.725], [3.925, 2.442, 9.735], [9.008, 9.907, 13.068], [4.367, 3.67, 6.148], [5.472, 9.084, 11.337], [8.239, 1.349, 10.689], [9.806, 5.539, 11.575], [8.301, 5.134, 11.146], [1.177, 7.392, 11.836], [2.022, 5.938, 5.98], [6.277, 7.185, 7.998], [8.809, 9.531, 11.458], [3.202, 4.806, 6.014], [3.911, 0.792, 6.684], [8.727, 9.536, 7.195], [6.488, 2.74, 9.463], [3.847, 7.892, 7.749], [1.115, 8.44, 13.071], [3.892, 2.138, 5.726], [4.679, 3.568, 7.738], [0.535, 7.675, 8.083], [0.061, 2.708, 6.274], [7.79, 3.687, 11.701], [7.195, 4.681, 5.776], [7.486, 8.92, 6.363], [1.434, 8.998, 8.327], [0.747, 5.16, 5.264], [6.256, 8.367, 12.528], [3.81, 9.864, 5.903], [0.054, 7.062, 9.502], [6.435, 10.04, 10.47], [4.217, 9.881, 11.924], [4.112, 4.034, 11.959], [7.202, 4.192, 7.314], [10.064, 4.243, 5.925], [7.251, 6.232, 11.614], [6.668, 6.859, 13.02], [5.148, 2.332, 8.666], [7.341, 6.294, 5.715], [0.371, 0.977, 8.53], [4.425, 2.494, 12.41], [2.234, 0.076, 10.222], [2.702, 7.331, 5.391], [9.688, 4.899, 7.376], [8.979, 2.593, 8.35], [5.714, 4.137, 5.298], [1.655, 5.154, 10.437], [7.861, 6.749, 14.139], [8.287, 4.993, 9.549], [9.943, 1.676, 7.398], [5.383, 6.114, 13.551], [5.21, 1.019, 7.679], [3.06, 1.629, 12.202], [10.141, 0.888, 23.686], [3.118, 7.166, 19.821], [10.103, 9.679, 19.977], [1.392, 3.281, 21.67], [3.144, 4.698, 22.151], [1.392, 2.036, 23.258], [8.397, 7.28, 23.261], [10.199, 5.595, 18.235], [6.644, 4.699, 22.15], [8.412, 3.027, 19.529], [7.47, 6.678, 16.879], [8.345, 8.408, 19.627], [1.618, 4.728, 14.717], [3.133, 0.366, 18.178], [10.189, 4.448, 19.979], [8.403, 8.53, 21.678], [9.994, 6.305, 16.239], [1.393, 5.809, 21.87], [10.144, 9.944, 22.164], [1.395, 8.53, 21.678], [1.391, 3.008, 19.52], [6.815, 7.132, 19.696], [10.147, 8.577, 23.64], [3.143, 8.579, 23.634], [8.393, 2.033, 23.256], [3.141, 3.331, 23.626], [4.936, 9.693, 18.115], [6.517, 5.674, 18.316], [10.142, 3.329, 23.631], [4.892, 0.56, 21.867], [1.454, 6.812, 17.944], [10.177, 1.902, 19.772], [6.689, 9.71, 20.018], [4.907, 6.916, 18.148], [4.895, 8.337, 19.568], [3.267, 5.747, 18.334], [4.895, 5.813, 21.863], [1.222, 4.269, 17.81], [6.64, 3.33, 23.622], [3.027, 4.409, 19.974], [3.141, 9.947, 22.16], [6.668, 0.466, 18.243], [3.148, 6.136, 23.679], [6.71, 4.403, 20.017], [8.395, 0.557, 21.872], [3.383, 3.234, 16.19], [1.418, 9.608, 18.073], [1.308, 1.649, 17.844], [3.142, 0.89, 23.682], [4.891, 4.418, 18.199], [1.391, 0.558, 21.873], [4.89, 3.286, 21.667], [6.642, 9.948, 22.159], [6.677, 1.898, 19.745], [6.644, 6.136, 23.678], [9.934, 0.124, 16.205], [8.399, 3.281, 21.67], [8.395, 5.81, 21.867], [10.187, 0.405, 18.251], [4.888, 3.004, 19.585], [4.891, 2.036, 23.252], [4.896, 7.283, 23.257], [10.144, 6.134, 23.683], [10.144, 4.696, 22.155], [3.391, 0.541, 16.186], [1.395, 7.281, 23.262], [8.274, 9.414, 17.881], [6.646, 8.578, 23.631], [3.137, 9.646, 19.99], [4.894, 8.535, 21.675], [6.64, 0.89, 23.68], [1.407, 8.263, 19.531], [1.522, 6.405, 15.659], [8.464, 1.586, 17.998], [7.904, 9.714, 14.269], [1.303, 2.894, 15.905], [9.397, 0.941, 13.389], [3.11, 1.873, 19.65], [4.808, 1.863, 15.898], [3.439, 4.385, 10.136], [9.957, 7.177, 19.431], [8.424, 4.502, 17.995], [9.436, 3.029, 15.471], [4.683, 2.569, 13.981], [8.562, 8.19, 15.738], [10.084, 8.74, 13.558], [3.354, 6.043, 16.307], [6.183, 4.022, 15.761], [1.855, 7.821, 14.34], [8.092, 4.865, 15.535], [4.314, 4.768, 14.767], [4.963, 1.688, 17.99], [6.696, 0.889, 16.152], [8.6, 1.204, 15.294]]}, "run_times": ["melt and quench of 2 cells with the learned potential PET-MAD, 64 runs (166 atoms): 2,063 to 6,118 s each on 4 vCPUs (AMD EPYC, Intel Xeon).", "r²SCAN relaxation, 128 runs (166 atoms): 125 to 1,102 s each on 16 vCPUs (AMD EPYC, Intel Xeon).", "HSE06 single point, 4 runs (166 atoms): 423 to 1,475 s each on 16 vCPUs (AMD EPYC, Intel Xeon)."]}